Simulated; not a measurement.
{"series": "Wet etching by H₂O₂, as an oxidant, with 6 further water molecules: Ge(SiH₃)–SiH₃, with H or OH on the centre", "what_changes": "the number of OH groups on the centre", "about": "These values are gathered from the members' own records, and the series may have further members that aren't given here. A pair of members is compared in the methods that have both. The methods disagree on it if two put it in opposite orders, each by more than any stated margin, and it's otherwise too close to tell if one is within that margin. Signs are counted likewise. A percentage is null where the mean size is within the margin. Agreement between methods doesn't show that they're right.", "quantities": [{"quantity": "the free-energy barrier at 25 °C, in kJ/mol, as the largest rise from the separate reactants, their complex or an intermediate", "methods_and_checks": ["Each cluster is a free molecule, whose name gives the bond that breaks after a dash, or as atoms 1 and 2 of its SMILES, and one step's rate isn't a film's etch rate. The functionals' values are def2-TZVPD single points by PySCF 2.15.1, in SMD water unless another continuum is named, on B3LYP-D4's structures, which a learned potential proposed, and with B3LYP-D4's vibrations. Any CCSD(T) is Psi4 1.11's DLPNO, with MP2's correction to the basis limit and ωB97M-V's solvation. The separate reactants are the cluster alone, and the etchant with its waters, each at 1 mol/L but for water, which is pure. Every method's barrier is along the path whose top is the lowest found by ωB97M-V, though it may start from a minimum beside that path, and every method's highest free energy is on that same path, which needn't be the lowest by the other methods. These calculations missed their check against measurements. ωB97M-V's barriers are 13 kJ/mol (17%) off on average for molecules in water, and order 49 of 53 clearly different pairs rightly, but its differences are about as far off as the measured ones are large. Against films' etch rates it's 27 kJ/mol (30%) off for Si, Ge and their compounds, and 44 (54%) too low for metals' oxides. It orders only 24 of 35 clear pairs of films rightly, and wrongly makes nitride faster than silica in dilute HF, and Ge slower than Si in H₂O₂.", "In our oxidations by peroxides, ωB97M-V is on average 14 kJ/mol (about 12% of the barrier) above CCSD(T) at 100 highest saddles whose O–O is over 1.7 Å, by up to 49, but on average level with it at 292 shorter ones. So a barrier with a long O–O is probably too high, and its choice between two mechanisms with unlike O–O lengths is unreliable.", "The products' complex is the lowest oxidised form that was found, which may lie further steps beyond the last saddle."], "members": [{"member": "GeH₂(SiH₃)–SiH₃", "note": "Oxidation in several steps. Its record lists a doubt.", "ωB97M-V": 124.8, "LC-ωPBE-D3(BJ)": 149.9, "ωB97M-V in C-PCM": 137.8}, {"member": "Ge(SiH₃)(OH)₂–SiH₃", "note": "Oxidation in several steps.", "ωB97M-V": 81.8, "PBE0-D3(BJ)": 74.9, "r²SCAN-D4": 65.1, "LC-ωPBE-D3(BJ)": 105.7, "ωB97M-V in C-PCM": 91.6}]}, {"quantity": "the path's highest free energy above the separate reactants at 25 °C, in kJ/mol", "methods_and_checks": ["Each cluster is a free molecule, whose name gives the bond that breaks after a dash, or as atoms 1 and 2 of its SMILES, and one step's rate isn't a film's etch rate. The functionals' values are def2-TZVPD single points by PySCF 2.15.1, in SMD water unless another continuum is named, on B3LYP-D4's structures, which a learned potential proposed, and with B3LYP-D4's vibrations. Any CCSD(T) is Psi4 1.11's DLPNO, with MP2's correction to the basis limit and ωB97M-V's solvation. The separate reactants are the cluster alone, and the etchant with its waters, each at 1 mol/L but for water, which is pure. Every method's barrier is along the path whose top is the lowest found by ωB97M-V, though it may start from a minimum beside that path, and every method's highest free energy is on that same path, which needn't be the lowest by the other methods. These calculations missed their check against measurements. ωB97M-V's barriers are 13 kJ/mol (17%) off on average for molecules in water, and order 49 of 53 clearly different pairs rightly, but its differences are about as far off as the measured ones are large. Against films' etch rates it's 27 kJ/mol (30%) off for Si, Ge and their compounds, and 44 (54%) too low for metals' oxides. It orders only 24 of 35 clear pairs of films rightly, and wrongly makes nitride faster than silica in dilute HF, and Ge slower than Si in H₂O₂.", "In our oxidations by peroxides, ωB97M-V is on average 14 kJ/mol (about 12% of the barrier) above CCSD(T) at 100 highest saddles whose O–O is over 1.7 Å, by up to 49, but on average level with it at 292 shorter ones. So a barrier with a long O–O is probably too high, and its choice between two mechanisms with unlike O–O lengths is unreliable.", "The products' complex is the lowest oxidised form that was found, which may lie further steps beyond the last saddle."], "members": [{"member": "GeH₂(SiH₃)–SiH₃", "ωB97M-V": 124.8, "LC-ωPBE-D3(BJ)": 149.9, "ωB97M-V in C-PCM": 137.8}, {"member": "Ge(SiH₃)(OH)₂–SiH₃", "ωB97M-V": 81.8, "PBE0-D3(BJ)": 74.9, "r²SCAN-D4": 65.1, "LC-ωPBE-D3(BJ)": 105.7, "ωB97M-V in C-PCM": 91.6}]}, {"quantity": "the free energy of the whole reaction with the neutral reagent, between separate molecules with no explicit water at 25 °C, in kJ/mol", "methods_and_checks": ["Each cluster is a free molecule, whose name gives the bond that breaks after a dash, or as atoms 1 and 2 of its SMILES, and one step's rate isn't a film's etch rate. The functionals' values are def2-TZVPD single points by PySCF 2.15.1, in SMD water unless another continuum is named, on B3LYP-D4's structures, which a learned potential proposed, and with B3LYP-D4's vibrations. Any CCSD(T) is Psi4 1.11's DLPNO, with MP2's correction to the basis limit and ωB97M-V's solvation. The separate reactants are the cluster alone, and the etchant with its waters, each at 1 mol/L but for water, which is pure.", "Against eight measured equilibria, ωB97M-V's net reactions are 28 kJ/mol (109%) too favourable for the four in which HF replaces a borate's OH, and 6 (47%) off on average for the rest."], "members": [{"member": "GeH₂(SiH₃)–SiH₃", "ωB97M-V": -418.4, "PBE0-D3(BJ)": -397.1, "r²SCAN-D4": -407.7, "LC-ωPBE-D3(BJ)": -411.7, "CCSD(T)": -424.4, "ωB97M-V in C-PCM": -416.4}, {"member": "Ge(SiH₃)(OH)₂–SiH₃", "ωB97M-V": -456.6, "PBE0-D3(BJ)": -434.8, "r²SCAN-D4": -448.8, "LC-ωPBE-D3(BJ)": -449.6, "CCSD(T)": -465.3, "ωB97M-V in C-PCM": -457.1}], "agreement": {"margin": 4.0, "all methods": {"on_each_member's_sign": {"agree": 2, "disagree": 0}, "on_each_pair's_order": {"agree": 1, "disagree": 0}}, "PBE0-D3(BJ) against ωB97M-V": {"on_each_member's_sign": {"agree": 2, "disagree": 0}, "on_each_pair's_order": {"agree": 1, "disagree": 0}, "mean_difference": 21.5, "mean_absolute_difference_as_percent_of_the_mean_size": 4.9, "mean_absolute_difference_in_changes_between_members_as_percent_of_their_mean_size": 1.3}, "r²SCAN-D4 against ωB97M-V": {"on_each_member's_sign": {"agree": 2, "disagree": 0}, "on_each_pair's_order": {"agree": 1, "disagree": 0}, "mean_difference": 9.25, "mean_absolute_difference_as_percent_of_the_mean_size": 2.1, "mean_absolute_difference_in_changes_between_members_as_percent_of_their_mean_size": 7.6}, "LC-ωPBE-D3(BJ) against ωB97M-V": {"on_each_member's_sign": {"agree": 2, "disagree": 0}, "on_each_pair's_order": {"agree": 1, "disagree": 0}, "mean_difference": 6.85, "mean_absolute_difference_as_percent_of_the_mean_size": 1.6, "mean_absolute_difference_in_changes_between_members_as_percent_of_their_mean_size": 0.8}, "CCSD(T) against ωB97M-V": {"on_each_member's_sign": {"agree": 2, "disagree": 0}, "on_each_pair's_order": {"agree": 1, "disagree": 0}, "mean_difference": -7.35, "mean_absolute_difference_as_percent_of_the_mean_size": 1.7, "mean_absolute_difference_in_changes_between_members_as_percent_of_their_mean_size": 7.1}, "ωB97M-V in C-PCM against ωB97M-V": {"on_each_member's_sign": {"agree": 2, "disagree": 0}, "on_each_pair's_order": {"agree": 1, "disagree": 0}, "mean_difference": 0.75, "mean_absolute_difference_as_percent_of_the_mean_size": 0.3, "mean_absolute_difference_in_changes_between_members_as_percent_of_their_mean_size": 6.5}}}]}